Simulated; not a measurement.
{"formula": "BaY2In3", "space_group": "P4/mmm", "property": "electric field gradients and quadrupole couplings", "method": {"name": "r²SCAN", "program": "dft", "known_error": "In our tests on 74 crystals, 83 quadrupole couplings of various elements lay typically 10% from the measured ones, and within 25% four times in five, though small ones can be far off."}, "notes": ["The gradients are for atoms at rest. Vzz is the tensor's principal value of largest size. A coupling is the size of eQVzz/h, for the isotope's tabulated quadrupole moment Q (Stone, IAEA, INDC(NDS)-0833, 2021). A site's number counts its element's sites in the structure's order.", "Spin–orbit coupling is left out, which can move the gradients at and beside In. In our tests it moved some heavy elements' by next to nothing, and Bi's in Bi₂Se₃ by over half."], "caution": "Some of these results are doubtful; see the notes after them.", "structure": {"cell": {"a": 3.881, "c": 11.956}, "sites": [["Ba", "1a", 0, 0, 0], ["Y", "2g", 0, 0, 0.3479], ["In", "1d", 0.5, 0.5, 0.5], ["In", "2h", 0.5, 0.5, 0.2044]], "relaxed_in": "r²SCAN", "starting_structure": "a calculated one from the Alexandria database"}, "values": {"sites": {"Ba": {"Vzz_1e21_V_per_m2": -8.76, "asymmetry": 0.0, "isotope": "137Ba", "quadrupole_coupling_size_MHz": 50.0, "highest_NQR_line_MHz": 25.0}, "Y": {"Vzz_1e21_V_per_m2": 2.31, "asymmetry": 0.0}, "In1": {"Vzz_1e21_V_per_m2": 3.19, "asymmetry": 0.0, "Vzz_axis": "along c (towards a neighbouring In)", "isotope": "115In", "quadrupole_coupling_size_MHz": 59.6, "highest_NQR_line_MHz": 9.93}, "In2": {"Vzz_1e21_V_per_m2": -2.03, "asymmetry": 0.0, "Vzz_axis": "along c (towards a neighbouring In)", "isotope": "115In", "quadrupole_coupling_size_MHz": 37.8, "highest_NQR_line_MHz": 6.31}}}, "ground_state": {"method": "r²SCAN", "program": "dft", "energy_above_hull_meV_per_atom": 31, "magnetic_order": "none"}, "notes_on_the_results": {"notes": ["By Löwdin's projections, In1's p orbital along the axis of Vzz holds 0.73 electrons, and the two across it 0.81 each on average; In2's p orbital along the axis of Vzz holds 0.76 electrons, and the two across it 0.74 each on average. These counts move charge from anions to cations, so they compare only between sites with like neighbours, and to about 0.03 electron. In our tests an imbalance of under 0.2 electron followed the gradient poorly.", "At Ba and Y, a coarser mesh of k-points may change the gradient by up to a quarter, or by 0.04 × 10²¹ V/m² where it is small."]}, "run_times": {"this_property": ["r²SCAN single point with electric field gradients (6 atoms, 2,250 k-points): 12 s on 16 vCPUs (AMD EPYC).", "r²SCAN single point with electric field gradients (6 atoms, 1,024 k-points): 15 s on 4 vCPUs (AMD EPYC).", "r²SCAN single point (6 atoms, 486 k-points): 14 s on 4 vCPUs (AMD EPYC).", "Together these used 5.1 vCPU-minutes."]}}